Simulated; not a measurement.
{"formula": "NbSeF9", "space_group": "R3", "property": "electric field gradients and quadrupole couplings", "method": {"name": "r²SCAN+rVV10", "program": "dft", "known_error": "In our tests on 74 crystals, 83 quadrupole couplings of various elements lay typically 10% from the measured ones, and within 25% four times in five, though small ones can be far off."}, "notes": ["The gradients are for atoms at rest. Vzz is the tensor's principal value of largest size. A coupling is the size of eQVzz/h, for the isotope's tabulated quadrupole moment Q (Stone, IAEA, INDC(NDS)-0833, 2021). A site's number counts its element's sites in the structure's order.", "The remaining notes are on the crystal's structure and ground state.", "In a crystal of molecules, the gap in r²SCAN+rVV10 was typically 35 to 45% narrower than by G₀W₀ in our tests."], "caution": "Some of these results are doubtful; see the notes after them.", "structure": {"cell": {"a": 12.515, "c": 14.31}, "sites": [["Nb", "3a", 0, 0, 0], ["Nb", "9b", 0.0275, 0.6297, 0.0375], ["Se", "3a", 0, 0, 0.5333], ["Se", "9b", 0.0858, 0.388, 0.8589], ["F", "9b", 0.0189, 0.8846, 0.9319], ["F", "9b", 0.0212, 0.7446, 0.1168], ["F", "9b", 0.0262, 0.8564, 0.4462], ["F", "9b", 0.0466, 0.7592, 0.6234], ["F", "9b", 0.0487, 0.48, 0.4561], ["F", "9b", 0.0567, 0.3743, 0.5987], ["F", "9b", 0.0548, 0.5192, 0.9563], ["F", "9b", 0.0792, 0.3624, 0.1258], ["F", "9b", 0.1215, 0.0181, 0.5986], ["F", "9b", 0.1299, 0.0139, 0.0842], ["F", "9b", 0.1568, 0.763, 0.9641], ["F", "9b", 0.1747, 0.7596, 0.4389]], "relaxed_in": "r²SCAN+rVV10", "starting_structure": "a calculated one from the Materials Project"}, "values": {"sites": {"Nb1": {"Vzz_1e21_V_per_m2": 2.02, "asymmetry": 0.0, "Vzz_axis": "along c", "isotope": "93Nb", "quadrupole_coupling_size_MHz": 15.6, "highest_NQR_line_MHz": 2.61}, "Nb2": {"Vzz_1e21_V_per_m2": 2.1, "asymmetry": 0.8, "Vzz_axis": "at 73° to its shortest bond (to F)", "isotope": "93Nb", "quadrupole_coupling_size_MHz": 16.3, "highest_NQR_line_MHz": 2.57}, "Se1": {"Vzz_1e21_V_per_m2": -32.0, "asymmetry": 0.0}, "Se2": {"Vzz_1e21_V_per_m2": -32.6, "asymmetry": 0.03}, "F1": {"Vzz_1e21_V_per_m2": 2.83, "asymmetry": 0.18}, "F2": {"Vzz_1e21_V_per_m2": 3.39, "asymmetry": 0.07}, "F3": {"Vzz_1e21_V_per_m2": 8.07, "asymmetry": 0.06}, "F4": {"Vzz_1e21_V_per_m2": 2.85, "asymmetry": 0.23}, "F5": {"Vzz_1e21_V_per_m2": 22.7, "asymmetry": 0.06}, "F6": {"Vzz_1e21_V_per_m2": 22.8, "asymmetry": 0.05}, "F7": {"Vzz_1e21_V_per_m2": 8.5, "asymmetry": 0.09}, "F8": {"Vzz_1e21_V_per_m2": 22.9, "asymmetry": 0.04}, "F9": {"Vzz_1e21_V_per_m2": 22.6, "asymmetry": 0.03}, "F10": {"Vzz_1e21_V_per_m2": 8.08, "asymmetry": 0.08}, "F11": {"Vzz_1e21_V_per_m2": 7.58, "asymmetry": 0.03}, "F12": {"Vzz_1e21_V_per_m2": 2.88, "asymmetry": 0.07}}}, "ground_state": {"method": "r²SCAN+rVV10", "program": "dft", "energy_above_hull_meV_per_atom": 0, "magnetic_order": "none"}, "notes_on_the_results": {"notes": ["By Löwdin's projections, Nb1's d orbitals hold 2.66 electrons, and dxy + dx²−y² − (dxz + dyz)/2 − dz² is +0.02, with z along the axis of Vzz; Nb2's d orbitals hold 2.66 electrons, and dxy + dx²−y² − (dxz + dyz)/2 − dz² is +0.02, with z along the axis of Vzz. These counts move charge from anions to cations, so they compare only between sites with like neighbours, and to about 0.03 electron. A positive imbalance makes Vzz more positive, but uneven p orbitals, which aren't counted, often outweigh it.", "Where the asymmetry is near 1, Vzz's sign and axis say little."]}, "run_times": {"this_property": ["r²SCAN+rVV10 single point with electric field gradients (44 atoms, 81 k-points): 32 s on 16 vCPUs (Intel Xeon).", "r²SCAN+rVV10 single point (44 atoms, 81 k-points): 34 s on 16 vCPUs (Intel Xeon).", "Together these used 18 vCPU-minutes."]}}